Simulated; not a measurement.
{"fragment": "MoO(C2H4)Cl2", "formula": "MoC2H4OCl2", "face": "Mo(110)", "about": "Part of a network of reactions for the thermal atomic layer deposition of Mo on itself. The slab was cut from the crystal at rev-vdW-DF2's lattice (a = 3.149 Å), and is 6.7 Å thick, with its lowest 50% of atoms held. In rev-vdW-DF2's tests of this slab with Cl, CO and an adatom, a finer k-mesh than the energies' moved an energy of adsorption by up to 0.03 eV (1.5%), a wider cell (where the site was the same) by 0.02 eV (0.8%), and more held layers by 0.02 eV (0.9%), where the percentages are of those energies' mean size. ", "method": "Plane-wave PAW DFT. rev-vdW-DF2 made the structures and vibrations, from starts that learned potentials proposed, and r²SCAN+rVV10, optB88-vdW and RPBE are single points on those structures. optB88-vdW is close kin to rev-vdW-DF2, so their agreement shows little, and RPBE has no dispersion, so it binds large fragments too weakly. A star marks what is adsorbed. Each fragment is alone in its cell on a clean face, where a film that grows is crowded and rough. Energies are electronic, with no zero-point energy unless they say so. The slab is Mo64, with its lowest 32 atoms held, in a cell of 1.12 nm² by 22.5 Å, with a dipole correction. Its k-mesh is 2×2 shifted for structures and 3×3 for energies, which are extrapolated from a Gaussian smearing of 0.2 eV. Each energy had a search for lower electronic states. rev-vdW-DF2's also tested for a magnet, and the other methods have spin only where it found one. Free molecules and solids were relaxed in rev-vdW-DF2 too, in cells and meshes of their own, and each method has one cutoff for them and the slab. Atoms count as bonded within 1.22 times the sum of their covalent radii plus 0.1 Å, and hollows of different stacking aren't told apart. Wavenumbers are with the slab held still, so by the reduced mass the stretch of a bond to one of its atoms is too low, by up to about half where that atom is much the lighter.", "search": "The learned potential PET-MAD relaxed 112 starts, which were made by docking it at random sites. It then tried 96 changes to the lowest. Another learned potential relaxed 144 more starts. DFT relaxed 5 of the proposed structures.", "known_errors": ["Against 9 binding energies of H, O and small molecules on Ru, Rh and Ir, derived from measurements, the mean absolute error was 0.33 eV (29% of the mean size) in rev-vdW-DF2, 0.49 (43%) in r²SCAN+rVV10, 0.33 (29%) in optB88-vdW and 0.29 (25%) in RPBE. In rev-vdW-DF2, all of them were too strong. RPBE's error is mostly that of NH₃ and two alkanes, which it binds too weakly or not at all. In rev-vdW-DF2, 7 differences between them of over 0.2 eV (0.61 on average) were 25% off, and 100% had the right sign. So rev-vdW-DF2 missed our pass mark (0.2 eV and 25%, with differences under 50% off and 85% right in sign). Trends between faces are barely tested. No measured case had a halogen, a precursor or a large ligand, or was on Mo or a compound.", "In all 26 whole reactions that were checked against tabulated enthalpies (of metal halides, carbonyls and RuO₄), all four methods put the way from the gaseous precursor to the film too far uphill, by a mean 1.6 to 1.9 eV a molecule (47% to 57% of the mean size). Their spread doesn't show this error, and how it's shared among the steps is unknown.", "A random 75 early fragments were searched again, about three times as hard and from another seed. In rev-vdW-DF2 that found a state over 0.1 eV lower (3% of a mean formation energy) in 6 of them, by at most 0.8 eV. The larger ones among them had had about 50 to 65 starts on PET-MAD, where later ones have 112."], "first_starts_that_became_something_else_on_PET-MAD": {"MoO(C2H4)Cl* + Cl*": 42, "MoO(C2H4)* + 2 Cl*": 15, "MoO(CH2CH)Cl* + Cl* + H*": 2, "MoO(CH2CH)Cl2* + H*": 2, "others": 3}, "formation_energy_eV": {"reaction": "Mo(solid) + 2 CH4(g) + 2 HCl(g) + H2O(g) → MoO(C2H4)Cl2* + 4 H2(g)", "rev-vdW-DF2": -3.33, "r²SCAN+rVV10": -3.62, "optB88-vdW": -3.45, "RPBE": -0.92, "range": "2.70 eV, 95% of their mean size (0.29 eV without RPBE)", "signs": "agree"}, "in_rev-vdW-DF2": {"bonded": "Mo to 4 Mo; C to 3 Mo; H to 1 Mo (×2); C to 1 Mo; Cl to 2 Mo (×2); O to 3 Mo", "bonds_to_the_slab_Å": {"Mo1–Mo(s)": [2.49, 2.62, 2.88, 3.0], "C2–Mo(s)": [2.33, 2.35, 2.39], "H3–Mo(s)": [2.07], "H4–Mo(s)": [2.14], "C5–Mo(s)": [2.23], "Cl8–Mo(s)": [2.6, 2.74], "Cl9–Mo(s)": [2.6, 2.72], "O10–Mo(s)": [2.08, 2.16, 2.21]}, "own_bonds_Å": {"C2–H3": 1.15, "Mo1–C5": 2.33, "C2–C5": 1.49, "Mo1–H6": 2.0, "C5–H6": 1.15, "Mo1–Cl8": 2.53, "Mo1–Cl9": 2.58, "Mo1–O10": 2.12}, "bader_charge_e": -2.28, "bader_charges_e": {"Mo1": 0.82, "C2": -0.44, "C5": -0.33, "Cl8": -0.61, "Cl9": -0.59, "O10": -1.12}, "work_function_eV": {"clean": 4.84, "with_it": 4.24}, "d_band_centre_of_the_bonded_atoms_when_clean_eV": -0.21, "largest_move_of_a_slab_atom_Å": 0.17, "wavenumbers_cm-1": "71 89 105 135 149 164 195 207 236 246 310 333 346 363 388 445 456 625 698 949 989 1109 1135 1176 1271 1348 2425 2437 2558 3005", "poses_and_their_eV_above_it_on_the_structures_mesh": [["Mo to 4 Mo; C to 3 Mo; H to 1 Mo (×2); C to 1 Mo; Cl to 2 Mo (×2); O to 3 Mo", 0.0], ["Mo to 3 Mo; C to 3 Mo; H to 1 Mo (×2); C to 1 Mo; Cl to 3 Mo; Cl to 2 Mo; O to 1 Mo", 0.07], ["Mo to 4 Mo; C to 3 Mo; H to 1 Mo (×2); C to 1 Mo; Cl to 2 Mo (×2); O to 3 Mo", 0.07], ["Mo to 3 Mo; C to 3 Mo; H to 1 Mo (×2); C to 1 Mo; Cl to 2 Mo; Cl to 3 Mo; O to 3 Mo", 0.08], ["Mo to 4 Mo; C to 3 Mo; H to 1 Mo; C to 1 Mo; Cl to 2 Mo; Cl to 1 Mo; O to 3 Mo", 0.33]], "structure_Å": "Mo1 0.00 0.00 1.98; C2 -3.43 0.21 1.74; H3 -3.62 -0.88 2.03; H4 -4.34 0.79 2.10; C5 -2.18 0.73 2.34; H6 -1.70 -0.06 3.02; H7 -2.29 1.66 2.93; Cl8 -0.28 -2.49 2.35; Cl9 0.44 2.52 2.33; O10 2.03 0.15 1.39; Mo(s) 1.82 -1.45 0.08; Mo(s) 0.81 1.21 -0.04; Mo(s) -0.98 -1.49 0.06; Mo(s) -1.95 1.07 0.15; Mo(s) -3.67 -1.46 0.04; Mo(s) -4.75 1.16 0.03; Mo(s) -0.02 -4.00 0.08; Mo(s) -0.14 3.70 0.08; Mo(s) 3.55 1.08 0.10"}, "run_times": ["a search for a fragment's poses with the learned potential PET-MAD (74 atoms): 1,015 s on 16 vCPUs (Intel Xeon).", "relaxations with a learned potential, and not DFT (74 atoms): 30 s on one shared H100.", "rev-vdW-DF2 relaxation of a slab, 6 runs (64 to 74 atoms): 29 to 361 s each on 16 vCPUs (AMD EPYC, Intel Xeon).", "rev-vdW-DF2 single point on a slab, with a search for lower electronic states, 4 runs (64 to 74 atoms): 19 to 414 s each on 16 vCPUs (AMD EPYC).", "r²SCAN+rVV10 single point on a slab, with a search for lower electronic states, 2 runs (64 to 74 atoms): 123 to 172 s each on 16 vCPUs (AMD EPYC).", "optB88-vdW single point on a slab, with a search for lower electronic states, 2 runs (64 to 74 atoms): 37 to 67 s each on 16 vCPUs (AMD EPYC).", "RPBE single point on a slab, with a search for lower electronic states, 2 runs (64 to 74 atoms): 32 to 36 s each on 16 vCPUs (AMD EPYC).", "rev-vdW-DF2 force constants of an adsorbate by finite differences in the DFT code, 2 runs (74 atoms): 367 to 957 s each on 16 vCPUs (AMD EPYC, Intel Xeon)."]}